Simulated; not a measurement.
{"formula": "Sr2NiSi", "space_group": "Amm2", "property": "relaxed structure and formation energy", "method": {"name": "r²SCAN", "program": "dft", "known_error": "On magnetic metals in our tests, it missed measured formation enthalpies by 0.08 eV per atom and volumes by 2% on average. Its competing phases and elements may have used any of our builds. Put on one zero, their energies agreed within 0.13 meV per atom in nine of ten, but about one magnetic run in fifty ended in another state."}, "notes": ["A learned potential took the relaxation's first steps, and DFT finished it. No distortion of lower symmetry was looked for, except any that an order of spins or orbitals brings, so the crystal may be unstable against one.", "The hull is built from a list of measured and predicted phases of these elements, in the same method. Most of those were relaxed by a learned potential and then loosely by DFT, which in a few left the potential's cell as it was.", "In our tests the cohesive energies of 22 transition metals missed by 0.4 eV per atom on average, and a compound carries its elements' errors in proportion.", "The states at the Fermi level are averaged over about 0.1 eV.", "A label such as Sr1 counts that element's sites, in the structure's order.", "The formation energy is relative to fcc Sr (ferromagnetic in r²SCAN, unlike the real metal; the moments lower that metal by about 8 meV per Sr atom), ferromagnetic fcc Ni and diamond Si."], "caution": "Some of these results are doubtful; see the notes after them.", "structure": {"cell": {"a": 4.356, "b": 4.935, "c": 10.107}, "sites": [["Sr", "2a", 0, 0, 0], ["Sr", "2b", 0.5, 0, 0.3016], ["Ni", "2a", 0, 0, 0.6767], ["Si", "2b", 0.5, 0, 0.6213]], "relaxed_in": "r²SCAN", "before_relaxation": {"source": "a calculated one from the Alexandria database", "space_group": "Amm2", "cell": {"a": 4.26, "b": 4.84, "c": 10.635}, "sites": [["Sr", "2a", 0, 0, 0], ["Sr", "2b", 0.5, 0, 0.2912], ["Ni", "2a", 0, 0, 0.684], ["Si", "2b", 0.5, 0, 0.6048]]}}, "values": {"formation_energy_eV_per_atom": -0.328, "energy_above_hull_meV_per_atom": 99, "cohesive_energy_eV_per_atom": 3.56, "band_gap_eV": 0.0, "states_at_fermi_level_per_eV_per_atom": 0.43, "unenhanced_sommerfeld_coefficient_mJ_per_K2_per_mol_of_atoms": 1.0, "density_g_per_cm3": 4.0, "volume_Å3_per_atom": 27.16, "magnetic_order": "antiferromagnetic", "kind_of_order_is_decided_in_this_method": false, "net_moment_μB_per_formula_unit": 0.0, "dimensions_of_bonding": 3, "is_polar": true, "nearest_neighbours_Å": {"Ni–Si": 2.25, "Sr–Ni": 3.05, "Sr–Si": 3.07}, "neighbours": {"Sr1": "3 Ni (2 at 3.05 and 1 at 3.27 Å), 4 Si at 3.51 Å and 6 Sr (2 at 3.75 and 4 at 3.85 Å)", "Sr2": "3 Si (2 at 3.07 and 1 at 3.23 Å), 4 Ni at 3.53 Å and 6 Sr (2 at 3.75 and 4 at 3.85 Å)", "Ni": "2 Si at 2.25 Å (151° apart) and 7 Sr (2 at 3.05, 1 at 3.27 and 4 at 3.53 Å)", "Si": "2 Ni at 2.25 Å (151° apart) and 7 Sr (2 at 3.07, 1 at 3.23 and 4 at 3.51 Å)"}, "lowest_mixture_of_other_formulas": [{"formula": "SrNi2Si", "space_group": "Pmmn", "share_of_atoms": 0.5, "formation_energy_eV_per_atom": -0.507, "structure_is_from": "OQMD"}, {"formula": "Sr2Si", "space_group": "Pnma", "share_of_atoms": 0.375, "formation_energy_eV_per_atom": -0.463, "structure_is_from": "the Materials Project"}, {"formula": "Sr", "share_of_atoms": 0.125}], "energy_above_that_mixture_meV_per_atom": 99}, "notes_on_the_results": {"notes": ["Another structure of this formula, one from Alexandria in space group R3m, lies 49 meV per atom below the crystal. That structure has a formation energy of −0.377 eV per atom and 30.5 Å³ per atom, and is listed with 4 atoms in its primitive cell. On its own mesh of k-points, that structure's gap is zero in r²SCAN.", "The magnetic order is undecided, since the lowest states are too close to rank with confidence. Only some starts reach its moments, and DFT often gives such a metal moments that the real one lacks, so this one's may not be real."]}, "run_times": {"relaxation_and_ground_state": ["The learned potential PET-OMat, first guess at the structure, which DFT may not use (4 atoms): 13 s on 4 vCPUs (Intel Xeon).", "r²SCAN single point, 11 runs: from 6 s (4 atoms, 288 k-points, light settings) to 33 s (8 atoms, 144 k-points, spin-polarised, light settings) on 4 vCPUs (Intel Xeon), summing to 3.0 min.", "r²SCAN single point, 3 runs (8 atoms, spin-polarised): from 7 s (192 k-points, light settings) to 87 s (1,024 k-points) on 16 vCPUs, summing to 1.8 min.", "r²SCAN relaxation, 4 runs (4 atoms): from 10 s (360 k-points, spin-polarised, 4 steps) to 40 s (2,048 k-points, 6 steps) on 16 vCPUs, summing to 95 s.", "r²SCAN single point with band energies (8 atoms, 1,024 k-points, bands at 311 k-points, spin-polarised): 64 s on 16 vCPUs (Intel Xeon).", "Together these used 84 vCPU-minutes."]}}